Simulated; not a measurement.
{"formula": "CrRh2Cu", "space_group": "P4/mmm", "property": "Bader charges", "method": {"name": "r²SCAN, with Bader's analysis of the density", "program": "our DFT code", "known_error": "In our tests on over 100 crystals, our DFT code's and VASP's mean charges of an element differed by 0.01 e in the median, and by about 0.3 e at most, in perchlorates, where our DFT code's match a calculation with all the electrons."}, "notes": ["A Bader charge is not an oxidation state: in a salt it's usually smaller, and in an alloy it also counts how the atoms share the space.", "Our own script averages the atoms' charges, and gives any maximum of the density on a bond between two like atoms of a non-metal or metalloid to those atoms.", "Electrons between the atoms, as in an electride, count as an atom's unless the density has a maximum there.", "The remaining notes are on the crystal's structure and ground state.", "r²SCAN puts the magnetic metals Cr, Fe and Co too low in energy beside many of their compounds, so one that has been made can seem unstable, most of all where that element is among its competing phases.", "r²SCAN can give a metal moments that are too large, or that the real one lacks, and can choose the wrong order."], "values": {"mean_charges_e": {"Cr": 0.88, "Rh": -0.52, "Cu": 0.17}, "mean_basin_volumes_Å3": {"Cr": 9.8, "Rh": 15.8, "Cu": 11.0}}, "structure": {"cell": {"a": 2.708, "c": 7.138}, "sites": [["Cr", "1a", 0, 0, 0], ["Rh", "2h", 0.5, 0.5, 0.2484], ["Cu", "1b", 0, 0, 0.5]], "relaxed_in": "r²SCAN", "starting_structure": "a calculated one from the Alexandria database"}, "ground_state": {"method": "r²SCAN", "program": "our DFT code", "energy_above_hull_meV_per_atom": 56, "magnetic_order": "antiferromagnetic"}, "run_times": {"this_property": ["Our DFT code, r²SCAN single point with Bader charges (16 atoms, 1,152 k-points, spin-polarised): 65 s on 16 vCPUs (AMD EPYC)."]}}